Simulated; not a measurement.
{"formula": "SrCO3", "space_group": "Pnma", "property": "electric field gradients and quadrupole couplings", "method": {"name": "r²SCAN", "program": "dft", "known_error": "In our tests on 74 crystals, 83 quadrupole couplings of various elements lay typically 10% from the measured ones, and within 25% four times in five, though small ones can be far off."}, "notes": ["The gradients are for atoms at rest. Vzz is the tensor's principal value of largest size. A coupling is the size of eQVzz/h, for the isotope's tabulated quadrupole moment Q (Stone, IAEA, INDC(NDS)-0833, 2021). A site's number counts its element's sites in the structure's order.", "The remaining notes are on the crystal's structure and ground state.", "The gap in r²SCAN is typically 20 to 30% too narrow, by our tests."], "caution": "Some of these results are doubtful; see the notes after them.", "values": {"sites": {"Sr": {"Vzz_1e21_V_per_m2": 1.1, "asymmetry": 0.07, "isotope": "87Sr", "quadrupole_coupling_size_MHz": 8.11, "highest_NQR_line_MHz": 1.35}, "C": {"Vzz_1e21_V_per_m2": 3.12, "asymmetry": 0.03}, "O1": {"Vzz_1e21_V_per_m2": 11.6, "asymmetry": 0.98, "isotope": "17O", "quadrupole_coupling_size_MHz": 7.18, "highest_NQR_line_MHz": 1.91}, "O2": {"Vzz_1e21_V_per_m2": 11.6, "asymmetry": 0.95, "Vzz_axis": "towards a neighbouring C", "isotope": "17O", "quadrupole_coupling_size_MHz": 7.17, "highest_NQR_line_MHz": 1.91}}}, "structure": {"cell": {"a": 5.992, "b": 5.115, "c": 8.43}, "sites": [["Sr", "4c", 0.2434, 0.25, 0.0837], ["C", "4c", 0.0868, 0.25, 0.7415], ["O", "4c", 0.0962, 0.25, 0.5892], ["O", "8d", 0.0874, 0.0321, 0.8183]], "relaxed_in": "r²SCAN", "starting_structure": "a measured one from the Crystallography Open Database"}, "measured": ["The measured quadrupole coupling of its Sr atoms is 8.4 MHz, for ⁸⁷Sr, by nuclear magnetic resonance, on a powder (Faucher, thesis, 2016).", "The measured asymmetry of the field gradient of its Sr atoms is 0.16, by nuclear magnetic resonance, on a powder (Faucher, thesis, 2016)."], "ground_state": {"method": "r²SCAN", "program": "dft", "energy_above_hull_meV_per_atom": 0, "magnetic_order": "none"}, "notes_on_the_results": {"notes": ["By Löwdin's projections, O1's p orbital along the axis of Vzz holds 1.42 electrons, and the two across it 1.72 each on average; O2's p orbital along the axis of Vzz holds 1.42 electrons, and the two across it 1.72 each on average. These counts move charge from anions to cations, so they compare only between sites with like neighbours, and to about 0.03 electron. They can explain a change of tens of percent in a gradient, but no smaller one.", "Where the asymmetry is near 1, Vzz's sign and axis say little."]}, "run_times": {"this_property": ["r²SCAN single point with electric field gradients (20 atoms, 160 k-points): 8 s on 4 vCPUs (AMD EPYC).", "r²SCAN single point (20 atoms, 160 k-points): 12 s on 4 vCPUs (AMD EPYC).", "Together these used 80 vCPU-seconds."]}}